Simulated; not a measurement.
{"step": "CH3N(CH)CH3* + O* → CH3N(C)CH3* + OH*", "face": "Ru(0001)", "about": "Part of a network of reactions for the thermal atomic layer deposition of Ru on itself. The slab was cut from the crystal at rev-vdW-DF2's lattice (a = 2.711, c = 4.276 Å), and is 6.4 Å thick, with its lowest 50% of atoms held. In rev-vdW-DF2's tests of this slab with Cl, CO and an adatom, a finer k-mesh than the energies' moved an energy of adsorption by up to 0.01 eV (0.5%), a wider cell (where the site was the same) by 0.01 eV (0.6%), and more held layers by 0.07 eV (3.3%), where the percentages are of those energies' mean size.", "method": "Plane-wave PAW DFT in our DFT code. rev-vdW-DF2 made the structures and vibrations, from starts that learned potentials proposed, and r²SCAN+rVV10, optB88-vdW and RPBE are single points on those structures. optB88-vdW is close kin to rev-vdW-DF2, so their agreement shows little, and RPBE has no dispersion, so it binds large fragments too weakly. A star marks what is adsorbed. Each fragment is alone in its cell on a clean face, where a film that grows is crowded and rough. Energies are electronic, with no zero-point energy unless they say so. The slab is Ru64, with its lowest 32 atoms held, in a cell of 1.02 nm² by 22.5 Å, with a dipole correction. Its k-mesh is 2×2 shifted for structures and 3×3 shifted for energies, which are extrapolated from a Gaussian smearing of 0.2 eV. Each energy had a search for lower electronic states. rev-vdW-DF2's also tested for a magnet, and the other methods have spin only where it found one. Wavenumbers are with the slab held still, so by the reduced mass the stretch of a bond to one of its atoms is too low, by up to about half where that atom is much the lighter. Reactants and products are each at their lowest found, and apart, from runs that aren't among those timed here. Atoms count as bonded within 1.22 times the sum of their covalent radii plus 0.1 Å, and hollows of different stacking aren't told apart.", "search": "The learned potential PET-MAD began 18 scans and 40 guesses with the bonds half made, and refined the lowest, which it also tried at 24 other places. Another learned potential climbed from 32 copies of the lowest tops. DFT tried 1 of the lowest paths, and a lower one may exist. Moves between sites and conformers are taken to be faster than the step. One calculator jumped between all these structures, which is the likely cause of any warning on its trajectory's energy.", "known_errors": ["Against 15 barriers of small molecules on Ru, Rh, Ir and NiAl, derived from measurements (three are those of functionals that match molecular beams, one of them RPBE), the mean absolute error was 0.41 eV (46% of the mean size) in rev-vdW-DF2, 0.50 (55%) in r²SCAN+rVV10, 0.35 (39%) in optB88-vdW and 0.16 (18%) in RPBE. On average rev-vdW-DF2 put the 7 from the gas 0.56 eV (77%) too low, the 5 splittings on the surface 0.29 eV (31%) too low and the 3 recombinations 0.28 eV (22%) too high. In rev-vdW-DF2, 29 differences between them of over 0.2 eV (0.87 on average) were 58% off, and 86% had the right sign. So rev-vdW-DF2 missed our pass mark (0.2 eV and 25%, with differences under 50% off and 85% right in sign). RPBE met it. Trends between faces are barely tested. No measured case had a halogen, a precursor or a large ligand, or was on Mo or a silicide.", "A random 162 steps were searched again on PET-MAD alone, about three times as hard and from another seed. In rev-vdW-DF2 its top was over 0.1 eV lower (about 14% of a typical barrier) in 24, and that much higher in 11. Only 10 of the lower ones were converged saddles that lead to the products, and those were at most 0.5 eV lower.", "As a test of the program alone, VASP made r²SCAN+rVV10 single points on the same structures for 1099 steps of smaller fragments without spin. Its barriers differed from our DFT code's by a mean 0.004 eV (0.6% of their mean size), and by at most 0.03."], "outcome": "The top is a saddle that was converged on DFT's forces, with a negative curvature along its mode. DFT relaxations from its two sides gave the structures before and after it. Those could stop at 0.05 eV/Å, so either may be a shelf and no true minimum.", "top_above_the_reactants_eV": {"rev-vdW-DF2": 1.25, "r²SCAN+rVV10": 1.3, "optB88-vdW": 1.34, "RPBE": 1.22, "range": "0.12 eV, 9% of their mean size (0.09 eV without RPBE)"}, "reaction_energy_eV": {"rev-vdW-DF2": 0.07, "r²SCAN+rVV10": 0.04, "optB88-vdW": 0.12, "RPBE": -0.03, "range": "0.15 eV, of values near zero (0.08 eV without RPBE)", "signs": "too near zero to tell"}, "rates": {"about": "By transition-state theory, at kT/h over the highest in free energy of the top and the two sides, with no tunnelling, diffusion or count of equivalent paths. Where two fragments meet, a constant is per site, and is to be multiplied by both coverages. The adsorbate's atoms vibrate harmonically on a rigid slab, with imaginary modes and those under 50 cm⁻¹ raised to that, which understates the entropy of what is loosely bound.", "°C": [200, 300, 400], "forward": {"rev-vdW-DF2_zero_point_change_to_the_top_eV": -0.16, "rev-vdW-DF2_prefactor_over_the_top_at_300_°C_per_s": "2.6e+13", "log10_rate_constant_per_s": {"rev-vdW-DF2": [1.7, 3.8, 5.3], "r²SCAN+rVV10": [1.1, 3.3, 4.9], "optB88-vdW": [0.7, 3.0, 4.6], "RPBE": [2.0, 4.1, 5.5], "range": [1.3, 1.1, 0.9], "range_without_RPBE": [1.0, 0.8, 0.7]}}, "backward": {"rev-vdW-DF2_zero_point_change_to_the_top_eV": -0.15, "rev-vdW-DF2_prefactor_over_the_top_at_300_°C_per_s": "3.0e+12", "log10_rate_constant_per_s": {"rev-vdW-DF2": [1.4, 3.4, 4.8], "r²SCAN+rVV10": [0.5, 2.6, 4.1], "optB88-vdW": [0.9, 3.0, 4.4], "RPBE": [0.7, 2.8, 4.2], "range": [0.9, 0.8, 0.7], "range_without_RPBE": [0.9, 0.8, 0.7]}}}, "in_rev-vdW-DF2": {"apart": {"CH3N(CH)CH3*": "C to 2 Ru; N to 1 Ru", "O*": "O to 3 Ru", "CH3N(C)CH3*": "C to 3 Ru; N to 1 Ru", "OH*": "O to 3 Ru"}, "along_the_path": {"before": {"eV_against_the_top_on_the_structures_mesh": -1.11, "parting_C1–H2_Å": 1.11, "forming_H2–O12_Å": 2.4, "bonded": "C to 3 Ru; N to 1 Ru; O to 3 Ru"}, "top": {"eV_against_the_top_on_the_structures_mesh": 0.0, "parting_C1–H2_Å": 1.46, "forming_H2–O12_Å": 1.3, "bonded": "C to 3 Ru; H to 1 Ru; N to 1 Ru; O to 3 Ru"}, "after": {"eV_against_the_top_on_the_structures_mesh": -1.06, "parting_C1–H2_Å": 4.26, "forming_H2–O12_Å": 0.97, "bonded": "C to 3 Ru; N to 1 Ru; O to 3 Ru"}}, "at_the_top": {"bonds_to_the_slab_Å": {"C1–Ru(s)": [2.02, 2.1, 2.13], "H2–Ru(s)": [1.95], "N3–Ru(s)": [2.22], "O12–Ru(s)": [2.04, 2.16, 2.18]}, "own_bonds_Å": {"C1–N3": 1.43, "N3–C4": 1.48, "N3–C8": 1.48}, "bader_charge_e": -1.0, "bader_charges_e": {"C1": -0.25, "N3": -0.98, "C4": 0.3, "C8": 0.3, "O12": -0.93}, "work_function_eV": {"clean": 5.3, "with_it": 4.3}, "d_band_centre_of_the_bonded_atoms_when_clean_eV": -1.46, "largest_move_of_a_slab_atom_Å": 0.12, "wavenumbers_cm-1": "1598i 95 112 148 205 225 246 265 279 301 371 424 441 500 615 768 837 993 1014 1069 1127 1143 1232 1345 1371 1396 1403 1417 1424 1438 2905 2905 2969 2974 3025 3026", "structure_Å": "C1 0.00 0.00 1.37; H2 0.71 -1.22 1.75; N3 0.03 1.13 2.24; C4 -1.18 1.42 3.02; H5 -1.19 0.80 3.94; H6 -2.08 1.18 2.43; H7 -1.20 2.49 3.28; C8 1.24 1.35 3.05; H9 2.13 1.09 2.46; H10 1.20 0.71 3.95; H11 1.29 2.40 3.34; O12 1.29 -2.34 1.45; Ru(s) -1.38 -0.73 0.08; Ru(s) 1.49 -0.68 0.05; Ru(s) 0.07 1.70 0.09; Ru(s) 0.02 -3.11 0.05; Ru(s) 2.78 -3.05 0.06"}}, "run_times": ["a search for a fragment's poses with the learned potential PET-MAD (75 atoms): 356 s on 16 vCPUs (AMD EPYC).", "a search for a step's saddles with the learned potential PET-MAD (76 atoms): 1,473 s on 16 vCPUs (AMD EPYC).", "rev-vdW-DF2 search for a saddle and its ends in our DFT code, with the learned potential PET-MAD choosing the steps (76 atoms): 1,246 s on 16 vCPUs (Intel Xeon).", "rev-vdW-DF2 relaxation of a slab in our DFT code (64 atoms): 29 s on 16 vCPUs (AMD EPYC).", "rev-vdW-DF2 single point on a slab in our DFT code, with a search for lower electronic states, 3 runs (64 to 76 atoms): 16 to 310 s each on 16 vCPUs (AMD EPYC).", "r²SCAN+rVV10 single point on a slab in our DFT code, with a search for lower electronic states, 2 runs (64 to 76 atoms): 130 to 314 s each on 16 vCPUs (AMD EPYC, Intel Xeon).", "optB88-vdW single point on a slab in our DFT code, with a search for lower electronic states, 2 runs (64 to 76 atoms): 32 to 70 s each on 16 vCPUs (AMD EPYC).", "RPBE single point on a slab in our DFT code, with a search for lower electronic states, 2 runs (64 to 76 atoms): 24 to 51 s each on 16 vCPUs (AMD EPYC, Intel Xeon).", "searches for saddles and their ends with a learned potential, and not DFT (76 atoms): 19 s on one shared H100.", "rev-vdW-DF2 force constants of an adsorbate by finite differences in our DFT code, 2 runs (76 atoms): 378 to 466 s each on 16 vCPUs (AMD EPYC)."]}